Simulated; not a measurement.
{"formula": "UBN", "space_group": "Cmcm", "property": "band gap", "method": {"name": "HSE06, without phonons or spin–orbit coupling", "program": "dft", "known_error": "In our tests HSE06 left no gap in two magnets that are measured to have one of about 1 eV or more."}, "notes": ["The calculation keeps the crystal's symmetry, so it could miss a gap that needs orbitals or charges to order, or atoms to pair.", "The remaining notes are on the crystal's structure and ground state.", "A partly filled 5f shell has several states in r²SCAN, and a calculation can end in one that is up to 0.1 eV per atom above the lowest, with another gap and another ranking of the magnetic orders. In our tests, r²SCAN's volumes for metals with moments on uranium ran from 4% too small to 7% too large. In our tests against measurement, r²SCAN bound U₂N₃ too strongly, by 0.12 to 0.15 eV per atom, though it had UN's formation energy right.", "DFT can miss strong correlation in the 5f bands of uranium, so the real states at the Fermi level may be quite different.", "r²SCAN can give a metal moments that are too large, or that the real one lacks, and can choose the wrong order."], "caution": "Some of these results are doubtful; see the notes after them.", "values": {"band_gap_eV": 0.0}, "structure": {"cell": {"a": 3.697, "b": 11.782, "c": 3.281}, "sites": [["U", "4c", 0, 0.1363, 0.25], ["B", "4c", 0, 0.4641, 0.25], ["N", "4c", 0, 0.3362, 0.25]], "relaxed_in": "r²SCAN", "starting_structure": "a measured one from the Crystallography Open Database"}, "ground_state": {"method": "r²SCAN", "program": "dft", "energy_above_hull_meV_per_atom": 0, "band_gap_eV": 0.0, "band_gap_with_spin_orbit_eV": 0.0, "magnetic_order": "antiferromagnetic"}, "notes_on_the_results": {"notes": ["HSE06's state is the lower of two that were found with the d or f orbitals filled differently, by 7 meV per atom.", "The remaining notes are on the crystal's structure and ground state.", "The ground state's moments on uranium are the spins alone, without the orbital moments that spin–orbit coupling brings. The real moments on uranium, and their order, may be quite different, and in many such metals they vanish.", "Spin–orbit coupling takes the ground state's density of states at the Fermi level from 0.28 to 0.35 per eV per atom."]}, "run_times": {"this_property": ["HSE06 single point with band energies, 2 runs (12 atoms, 120 k-points, bands at 12 k-points, spin-polarised): 18 to 39 min each on 16 vCPUs (AMD EPYC).", "PBEsol+U single point, 3 runs (12 atoms, 18 k-points, spin-polarised): 5 to 9 s each on 4 vCPUs (AMD EPYC), summing to 21 s.", "PBEsol+U search for the lowest filling of the orbitals (12 atoms, 18 k-points, spin-polarised, light settings): 83 s on 4 vCPUs (AMD EPYC).", "Together these used 15 vCPU-hours."]}}